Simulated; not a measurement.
{"material": "amorphous SiO₂/largely crystalline HfO₂ with an oxide layer of 75% W and 25% Nb", "family": "dipole layers between amorphous silica and largely crystalline hafnia", "design": {"dopant": "W", "codopant": "Nb", "share": 25}, "added_cations_1e14_per_cm2": {"Nb": 1.81, "W": 5.44}, "method": "Learned potentials made this structure. NEP89 quenched the two films, and PET-MAD relaxed them, and then, with every mass set to 25 u, melted the middle of the stack at 5000 K, held it at 3200 K for 4.5 ps, cooled it to 1400 K in 9 ps and then to 100 K, and relaxed it. r²SCAN at 500 eV (PAW, Γ point, dipole correction) then relaxed it for up to 12 steps, towards 0.12 eV/Å. Atoms tagged 0 stayed where the potentials put them, and those tagged 2 moved as one body. The undoped stacks' and crystalline oxides' values were calculated beforehand in the DFT code, with the same PAW files. A threshold shift is the vacuum step of a blank, which is the same stack with a layer of HfO₂, less this stack's.", "check_against_measurements": "This method missed its check: for six elements, differences between mean shifts were 0.32 V off, where 0.25 was allowed and predicting no change gives 0.44. That supports a large change's direction, and not its size. The other quantities are unchecked. No measured shift was compared for Nb. No measured shift was compared for W.", "limits": "There is no silicon channel, gate metal or fixed charge, and the layer was put at the interface by hand. The potentials have no explicit long-range electrostatics. PET-MAD's energies favour large dipoles more than r²SCAN's do, so it probably exaggerates differences between layers. The slab's free faces can set its gap. The melt's height is fixed by an assumed volume for each oxide, which the added thickness mostly repeats.", "note": "This is one small glass. Its step scatters from glass to glass by 0.6 to 1.2 V, depending on the layer, so only the mean of many is a prediction. A state's shares are as the DFT code divides it among the atoms, and another division would give other shares.", "zero_of_the_shifts": "The blank only adds HfO₂ to HfO₂, which should shift nothing, yet its vacuum step lies 0.26 ± 0.05 V from that of the stack with no layer, for an unknown cause. So the zero of these shifts is unsure by about that much, and those from the blank were mostly more negative than the measured ones. This layer's mean shift is negative from the blank and positive from the stack with no layer, so the calculation doesn't show which way it moves a threshold.", "threshold_shift_of_all_cells_V": {"mean": -0.154, "standard_error": 0.077, "cells": 127, "mean_from_the_stack_with_no_layer": 0.11}, "r2SCAN": {"vacuum_step_hafnia_less_silica_eV": -0.95, "slab_gap_eV": 2.469, "highest_filled_state_shares": {"Si": 0.0, "O": 0.96, "Hf": 0.04, "W": 0.0, "Nb": 0.0}, "lowest_empty_state_shares": {"Si": 0.02, "O": 0.38, "Hf": 0.0, "W": 0.58, "Nb": 0.01}, "threshold_shift_V": -0.423, "largest_force_left_eV_per_angstrom": 0.07, "dopants": {"Nb": {"effective_coordination_number": 4.13, "oxygen_bond_angstrom": 1.893, "share_of_its_oxygens_on_Si": 0.22, "share_of_its_oxygens_on_Hf": 0.44}, "W": {"effective_coordination_number": 4.39, "oxygen_bond_angstrom": 1.821, "share_of_its_oxygens_on_Si": 0.22, "share_of_its_oxygens_on_Hf": 0.48}}, "Si_O_Si_bridges": 42, "oxygens_on_one_Si": 12, "O_O_bonds": 0}, "structure_from_the_learned_potentials": {"cell_angstrom": [10.5, 10.5, 30.0], "elements": "Si Si Si O Si O Si O O O O Si Si Si Si O O Si O Si Si O O Si O Si O O Si O O Si O Si O Si Si O Si Si Si O O O O O O O O Si O O O O Si O O O O O O O O O O O O O O O O O O Hf Hf O O O O O O O O O Hf O O O O O O O O Hf O O O Hf O Hf O O Hf O Hf Hf Hf O O O Hf O O Hf Hf O O Hf O O Hf Hf O O O Hf Hf O O Hf Hf O Hf O O O O Hf Hf O O Hf O O W O O O O O O W O O O O W O O O O W Nb O O O O O O W O O Nb W O", "tags": "1011110001110111010111011010011010000100011100000101010010010000010101112111121121112221222121112212112211222222221122221121211112112121121212211111111111111111111111111111111", "positions_angstrom": [[7.853, 9.757, 14.903], [4.583, 10.281, 5.969], [4.523, 5.948, 10.385], [0.567, 0.414, 11.222], [8.569, 7.915, 11.655], [8.312, 4.351, 9.886], [7.96, 3.932, 8.355], [3.571, 0.845, 5.212], [2.392, 4.998, 7.474], [9.072, 7.108, 10.349], [5.724, 6.665, 9.552], [8.138, 3.394, 11.169], [2.43, 1.911, 5.728], [2.038, 1.053, 11.208], [5.264, 2.788, 10.345], [2.769, 1.014, 9.733], [4.439, 0.126, 7.572], [0.34, 3.323, 12.269], [9.932, 1.533, 7.228], [8.643, 3.889, 14.093], [9.881, 10.213, 10.442], [9.505, 7.415, 12.894], [4.771, 2.489, 8.75], [4.488, 0.476, 12.512], [3.886, 3.588, 19.927], [3.667, 1.329, 8.374], [3.163, 6.244, 9.582], [2.744, 3.464, 5.3], [8.448, 7.494, 6.526], [4.548, 6.762, 11.849], [3.702, 1.783, 17.614], [3.612, 7.319, 6.257], [9.638, 2.772, 11.318], [7.721, 10.218, 5.788], [0.664, 5.128, 5.608], [2.115, 6.365, 8.305], [6.062, 6.389, 7.995], [8.682, 5.453, 14.624], [2.249, 4.91, 5.849], [8.604, 1.15, 8.081], [9.87, 1.815, 5.624], [1.706, 2.536, 11.873], [0.12, 9.082, 9.553], [7.825, 3.982, 12.654], [9.361, 3.34, 5.287], [0.924, 1.578, 5.159], [7.606, 2.42, 7.897], [9.434, 7.773, 7.804], [8.337, 8.736, 5.486], [10.109, 7.593, 9.208], [4.711, 6.505, 7.135], [4.707, 1.714, 11.44], [7.852, 10.403, 7.401], [8.808, 9.498, 11.44], [9.651, 4.77, 6.03], [9.295, 4.494, 7.603], [0.711, 6.452, 9.046], [6.132, 10.405, 5.443], [3.072, 6.178, 5.2], [10.146, 3.311, 13.765], [4.128, 8.732, 5.67], [7.008, 7.414, 7.22], [8.808, 6.131, 5.696], [6.715, 4.896, 7.985], [2.352, 7.602, 7.266], [4.896, 8.823, 17.168], [8.712, 0.802, 5.045], [2.913, 0.186, 12.259], [2.51, 1.845, 7.356], [9.023, 0.772, 9.572], [4.823, 4.349, 10.63], [0.18, 7.924, 17.509], [8.605, 1.699, 24.882], [2.179, 3.054, 20.928], [6.867, 0.095, 21.142], [1.06, 7.102, 19.875], [0.891, 10.01, 19.104], [8.574, 3.45, 22.928], [5.802, 6.376, 14.236], [7.663, 7.692, 16.733], [0.92, 8.685, 24.955], [9.438, 9.476, 15.27], [9.685, 4.786, 21.385], [1.918, 3.536, 16.488], [4.729, 5.188, 23.412], [8.608, 8.692, 24.891], [8.572, 10.439, 22.936], [7.756, 3.046, 15.173], [5.849, 3.441, 23.115], [3.359, 1.692, 24.894], [8.578, 6.95, 22.926], [5.36, 1.511, 21.321], [0.604, 6.944, 23.126], [7.733, 3.405, 17.495], [0.95, 3.43, 19.084], [6.044, 0.119, 19.199], [3.36, 8.683, 24.882], [7.318, 6.941, 24.508], [4.613, 3.098, 15.18], [9.985, 5.196, 23.413], [4.252, 8.411, 14.304], [6.252, 2.127, 17.146], [7.313, 3.445, 24.508], [3.326, 6.921, 22.934], [7.198, 7.264, 20.935], [1.577, 10.37, 20.921], [9.985, 8.691, 23.425], [3.319, 10.444, 22.937], [3.32, 3.432, 22.928], [3.358, 5.179, 24.888], [9.985, 1.693, 23.42], [0.918, 1.694, 24.95], [0.915, 5.193, 24.946], [7.316, 10.443, 24.516], [4.878, 1.846, 19.379], [10.406, 9.036, 21.357], [0.597, 3.443, 23.129], [2.07, 10.439, 24.525], [6.169, 8.689, 24.94], [0.598, 10.44, 23.142], [7.978, 3.631, 20.827], [6.287, 1.552, 15.207], [6.164, 5.192, 24.937], [0.682, 1.096, 16.719], [8.605, 5.2, 24.879], [9.924, 8.579, 19.491], [5.204, 5.232, 19.522], [6.411, 3.417, 19.283], [8.084, 1.671, 20.912], [2.068, 6.935, 24.519], [6.862, 9.071, 18.086], [6.913, 5.13, 16.752], [4.728, 1.693, 23.418], [9.006, 6.806, 19.86], [6.166, 1.698, 24.941], [0.736, 1.68, 21.384], [5.916, 8.724, 21.5], [4.736, 8.687, 23.415], [10.457, 5.366, 19.745], [5.844, 10.442, 23.131], [2.795, 8.592, 21.061], [2.069, 3.439, 24.517], [5.85, 6.937, 23.117], [9.174, 1.95, 18.107], [0.215, 2.646, 17.515], [7.124, 8.426, 14.246], [8.975, 9.732, 17.913], [5.274, 9.515, 12.238], [8.802, 4.282, 19.072], [6.762, 5.268, 21.019], [0.707, 4.914, 12.06], [2.749, 6.8, 20.774], [7.036, 7.507, 11.902], [7.642, 0.576, 14.018], [4.442, 4.598, 17.612], [6.949, 10.231, 16.217], [0.713, 6.659, 12.757], [2.986, 1.25, 20.231], [1.588, 7.651, 11.679], [6.246, 7.133, 19.157], [6.854, 2.542, 10.641], [5.549, 7.817, 13.01], [7.281, 6.409, 15.503], [1.753, 5.093, 21.001], [9.801, 3.867, 16.613], [3.565, 6.629, 19.221], [2.072, 9.328, 16.22], [1.479, 6.812, 14.276], [3.247, 6.725, 16.396], [3.679, 3.3, 16.675], [4.854, 0.835, 14.01], [4.321, 5.676, 21.298], [0.064, 9.577, 16.815], [3.579, 8.349, 16.045], [7.932, 9.078, 20.047]]}, "structure_after_r2SCAN": {"cell_angstrom": [10.5, 10.5, 30.0], "elements": "Si Si Si O Si O Si O O O O Si Si Si Si O O Si O Si Si O O Si O Si O O Si O O Si O Si O Si Si O Si Si Si O O O O O O O O Si O O O O Si O O O O O O O O O O O O O O O O O O Hf Hf O O O O O O O O O Hf O O O O O O O O Hf O O O Hf O Hf O O Hf O Hf Hf Hf O O O Hf O O Hf Hf O O Hf O O Hf Hf O O O Hf Hf O O Hf Hf O Hf O O O O Hf Hf O O Hf O O W O O O O O O W O O O O W O O O O W Nb O O O O O O W O O Nb W O", "tags": "1011110001110111010111011010011010000100011100000101010010010000010101112111121121112221222121112212112211222222221122221121211112112121121212211111111111111111111111111111111", "positions_angstrom": [[7.828, 10.067, 14.634], [4.583, 10.281, 5.969], [4.524, 5.989, 10.376], [0.568, 0.396, 11.217], [8.584, 7.935, 11.641], [8.319, 4.335, 9.881], [7.96, 3.932, 8.355], [3.571, 0.845, 5.212], [2.392, 4.998, 7.474], [9.108, 7.104, 10.357], [5.727, 6.691, 9.538], [8.113, 3.369, 11.151], [2.43, 1.911, 5.728], [2.028, 1.053, 11.189], [5.235, 2.826, 10.342], [2.773, 0.995, 9.721], [4.439, 0.126, 7.572], [0.296, 3.318, 12.178], [9.932, 1.533, 7.228], [8.67, 4.025, 14.016], [9.88, 10.215, 10.429], [9.554, 7.49, 12.87], [4.771, 2.489, 8.75], [4.458, 0.535, 12.506], [3.952, 3.972, 19.603], [3.667, 1.329, 8.374], [3.164, 6.26, 9.57], [2.744, 3.464, 5.3], [8.448, 7.494, 6.526], [4.552, 6.834, 11.808], [3.638, 2.226, 17.332], [3.612, 7.319, 6.257], [9.58, 2.686, 11.304], [7.721, 10.218, 5.788], [0.664, 5.128, 5.608], [2.115, 6.365, 8.305], [6.062, 6.389, 7.995], [8.711, 5.61, 14.443], [2.249, 4.91, 5.849], [8.604, 1.15, 8.081], [9.87, 1.815, 5.624], [1.676, 2.544, 11.82], [0.124, 9.086, 9.541], [7.822, 4.04, 12.596], [9.361, 3.34, 5.287], [0.924, 1.578, 5.159], [7.606, 2.42, 7.897], [9.434, 7.773, 7.804], [8.337, 8.736, 5.486], [10.12, 7.596, 9.202], [4.711, 6.505, 7.135], [4.651, 1.802, 11.465], [7.852, 10.403, 7.401], [8.786, 9.516, 11.405], [9.651, 4.77, 6.03], [9.295, 4.494, 7.603], [0.707, 6.445, 9.027], [6.132, 10.405, 5.443], [3.072, 6.178, 5.2], [10.151, 3.393, 13.692], [4.128, 8.732, 5.67], [7.008, 7.414, 7.22], [8.808, 6.131, 5.696], [6.715, 4.896, 7.985], [2.352, 7.602, 7.266], [4.886, 9.16, 16.96], [8.712, 0.802, 5.045], [2.897, 0.195, 12.242], [2.51, 1.845, 7.356], [9.028, 0.774, 9.562], [4.819, 4.392, 10.619], [0.244, 8.342, 17.187], [8.641, 2.109, 24.566], [2.247, 3.454, 20.595], [6.909, 0.492, 20.844], [1.105, 7.49, 19.552], [0.924, 10.422, 18.774], [8.61, 3.859, 22.612], [5.842, 6.578, 14.205], [7.749, 7.982, 16.542], [0.956, 9.095, 24.64], [9.42, 9.86, 14.975], [9.726, 5.204, 21.081], [1.929, 3.964, 16.098], [4.765, 5.597, 23.096], [8.644, 9.101, 24.576], [8.608, 10.848, 22.62], [7.768, 3.222, 15.108], [5.885, 3.85, 22.8], [3.395, 2.101, 24.578], [8.614, 7.359, 22.61], [5.422, 1.927, 20.998], [0.64, 7.353, 22.811], [7.772, 3.642, 17.304], [1.04, 3.823, 18.763], [6.06, 0.452, 18.931], [3.396, 9.092, 24.566], [7.354, 7.35, 24.192], [4.674, 3.369, 14.889], [10.021, 5.605, 23.097], [4.195, 8.518, 14.128], [6.212, 2.371, 17.008], [7.349, 3.854, 24.192], [3.362, 7.33, 22.618], [7.257, 7.644, 20.665], [1.618, 10.779, 20.587], [10.021, 9.1, 23.109], [3.355, 10.854, 22.621], [3.356, 3.841, 22.612], [3.394, 5.588, 24.572], [10.021, 2.102, 23.104], [0.954, 2.103, 24.634], [0.951, 5.603, 24.63], [7.352, 10.852, 24.2], [4.932, 2.209, 19.039], [10.461, 9.435, 21.041], [0.633, 3.852, 22.814], [2.106, 10.848, 24.21], [6.205, 9.098, 24.624], [0.634, 10.85, 22.826], [8.024, 4.021, 20.549], [6.21, 1.796, 15.062], [6.2, 5.601, 24.622], [0.741, 1.508, 16.352], [8.641, 5.609, 24.563], [9.972, 8.965, 19.186], [5.254, 5.608, 19.218], [6.466, 3.79, 19.015], [8.144, 2.061, 20.589], [2.104, 7.344, 24.203], [6.862, 9.386, 17.851], [7.002, 5.415, 16.621], [4.764, 2.102, 23.102], [9.047, 7.188, 19.534], [6.202, 2.107, 24.625], [0.801, 2.086, 21.074], [5.972, 9.12, 21.208], [4.772, 9.096, 23.1], [10.501, 5.751, 19.439], [5.88, 10.851, 22.816], [2.843, 8.992, 20.721], [2.105, 3.848, 24.201], [5.886, 7.347, 22.801], [9.289, 2.275, 17.863], [0.286, 3.018, 17.209], [7.132, 8.686, 14.048], [9.0, 10.118, 17.629], [5.301, 9.636, 12.126], [8.869, 4.62, 18.796], [6.804, 5.658, 20.722], [0.574, 4.9, 11.827], [2.798, 7.2, 20.453], [7.048, 7.511, 11.839], [7.519, 0.88, 13.756], [4.462, 4.986, 17.277], [6.954, 10.503, 15.982], [0.69, 6.591, 12.635], [3.047, 1.629, 19.924], [1.634, 7.597, 11.627], [6.282, 7.523, 18.887], [6.818, 2.545, 10.623], [5.565, 7.941, 12.917], [7.393, 6.658, 15.361], [1.8, 5.494, 20.696], [9.814, 4.213, 16.341], [3.623, 7.014, 18.912], [2.096, 9.773, 15.898], [1.496, 6.516, 14.132], [3.023, 7.163, 16.326], [3.676, 3.698, 16.341], [4.75, 0.873, 14.029], [4.364, 6.074, 20.985], [0.063, 9.994, 16.523], [3.537, 8.706, 15.864], [7.983, 9.456, 19.772]]}, "run_times": ["melt and quench of 2 cells with the learned potential PET-MAD, 64 runs (175 atoms): 2,221 to 6,387 s each on 4 vCPUs (AMD EPYC, Intel Xeon).", "r²SCAN relaxation, 128 runs (175 atoms): 112 to 1,471 s each on 16 vCPUs (AMD EPYC, Intel Xeon).", "HSE06 single point, 4 runs (175 atoms): 628 to 1,194 s each on 16 vCPUs (AMD EPYC, Intel Xeon)."]}